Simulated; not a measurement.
{"formula": "La4SnBi2", "space_group": "I-42d", "property": "surface energy and work function", "of": {"face": "(0 0 1)", "termination": "half a plane of Bi, with 2 La at 0.73 Å beneath it as cut"}, "method": {"name": "r²SCAN+rVV10 on a slab", "program": "dft", "known_error": "In our r²SCAN tests on four faces of Fe and Ni, work functions were 0.25 to 1.0 eV too low, and Fe's mean surface energy matched measurement; other magnets' are untested."}, "notes": ["The slab was started in the crystal's magnetic order, and no other was tried at the face.", "The surface stress is rough: in our test on one face of a metal, it went from 0.8 to 1.9 N/m with the mesh and the thickness.", "The cut leaves half of one plane on each side, and a face that ends in a whole plane can have very different values.", "The cut breaks 12.5 La–Bi (3.27 to 3.56 Å), 4.2 La–La (3.71 to 3.84 Å) and 4.2 La–Sn (3.53 Å) bonds per nm², for the two new faces together.", "The slab is bare and stoichiometric. A learned potential (PET-OMat) chose its cut and starting positions, from which r²SCAN+rVV10 relaxed it. A reconstruction may have been missed, and no other thickness was tried.", "The values leave out spin–orbit coupling."], "caution": "The crystal's structure or ground state is in some doubt; see the notes after the results.", "structure": {"cell": {"a": 9.815, "c": 9.87}, "sites": [["La", "16e", 0.069, 0.1826, 0.3006], ["Sn", "4a", 0, 0, 0], ["Bi", "8d", 0.3783, 0.25, 0.125]], "relaxed_in": "r²SCAN+rVV10", "starting_structure": "a calculated one from the Materials Project", "slab": {"atoms": 42, "thickness_A": 14.8, "surface_cell": {"a": 9.81, "b": 9.81, "gamma": 90.0}}}, "values": {"surface_energy_J_per_m2": 1.0, "work_function_eV": 3.17, "tensile_surface_stress_averaged_over_directions_N_per_m": 0.5, "outer_atoms_move_out_from_slab_middle_A": {"Bi": -0.14}}, "ground_state": {"method": "r²SCAN+rVV10", "program": "dft", "energy_above_hull_meV_per_atom": 7, "magnetic_order": "ferromagnetic"}, "notes_on_the_results": {"notes": ["Another cut of this face gives 0.99 J/m², as the mean of its two sides.", "Another cut of this face gives 0.94 J/m², as the mean of its two sides.", "The remaining notes are on the crystal's structure and ground state.", "DFT often gives a metal weak moments that the real one lacks, so this one's may not be real."]}, "run_times": {"this_property": ["The learned potential PET-OMat, first guess at the structure, which DFT may not use (14 atoms): 7 s on 4 vCPUs (Intel Xeon).", "The learned potential PET-OMat, screening and relaxations of candidate slabs, 4 runs (at most 96 atoms): from 48 s (1 face) to 2.3 min (12 faces) on 16 vCPUs, summing to 5.2 min.", "r²SCAN+rVV10 relaxation in a fixed cell, 5 runs (spin-polarised, cell with vacuum): from 4.3 min (42 atoms, 16 k-points, 5 steps) to 19 min (42 atoms, 16 k-points, 6 steps) on 16 vCPUs, summing to 41 min.", "r²SCAN+rVV10 relaxation in a fixed cell, 3 runs (56 atoms, 15 k-points, spin-polarised, cell with vacuum, 5 steps): 4.5 to 16 min each on 32 vCPUs, summing to 28 min.", "r²SCAN+rVV10 single point, 7 runs (spin-polarised): from 3.4 min (14 atoms, 490 k-points) to 17 min (42 atoms, 36 k-points, cell with vacuum) on 16 vCPUs, summing to 54 min.", "r²SCAN+rVV10 single point (14 atoms, 490 k-points, spin-polarised): 10 s on one H100 GPU.", "r²SCAN+rVV10 single point, 5 runs (spin-polarised): from 5.2 min (28 atoms, 280 k-points) to 10 min (56 atoms, 28 k-points, cell with vacuum) on 32 vCPUs, summing to 40 min.", "Together these used 63 vCPU-hours and 10 s of an H100.", "These runs were for 8 cuts of its faces together."]}}